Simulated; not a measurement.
{"formula": "Nb6VFe", "space_group": "I4/mmm", "property": "Bader charges", "method": {"name": "r²SCAN, with Bader's analysis of the density", "program": "our DFT code", "known_error": "In our tests on over 100 crystals, our DFT code's and VASP's mean charges of an element differed by 0.01 e in the median, and by about 0.3 e at most, in perchlorates, where our DFT code's match a calculation with all the electrons."}, "notes": ["Sites are numbered by element in the order of the structure's list, and are given only where an element's atoms differ by 0.05 e or more.", "A Bader charge is not an oxidation state: in a salt it's usually smaller, and in an alloy it also counts how the atoms share the space.", "Our own script averages the atoms' charges, and gives any maximum of the density on a bond between two like atoms of a non-metal or metalloid to those atoms.", "Electrons between the atoms, as in an electride, count as an atom's unless the density has a maximum there.", "The remaining notes are on the crystal's structure and ground state.", "r²SCAN puts the magnetic metals Cr, Fe and Co too low in energy beside many of their compounds, so one that has been made can seem unstable, most of all where that element is among its competing phases.", "r²SCAN can give a metal moments that are too large, or that the real one lacks, and can choose the wrong order."], "structure": {"cell": {"a": 4.563, "c": 12.783}, "sites": [["Nb", "4e", 0, 0, 0.2465], ["Nb", "8g", 0, 0.5, 0.1196], ["V", "2a", 0, 0, 0], ["Fe", "2b", 0, 0, 0.5]], "relaxed_in": "r²SCAN", "starting_structure": "a calculated one from the Alexandria database"}, "values": {"mean_charges_e": {"Nb": 0.1, "V": 0.22, "Fe": -0.81}, "charges_of_unlike_sites_e": {"Nb1": -0.03, "Nb2": 0.16}, "mean_basin_volumes_Å3": {"Nb": 17.3, "V": 13.3, "Fe": 16.1}}, "ground_state": {"method": "r²SCAN", "program": "our DFT code", "energy_above_hull_meV_per_atom": 78, "magnetic_order": "antiferromagnetic"}, "run_times": {"this_property": ["Our DFT code, r²SCAN single point with Bader charges (16 atoms, 400 k-points, spin-polarised): 63 s on 16 vCPUs (AMD EPYC)."]}}